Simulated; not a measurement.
{"formula": "K6Be4O(CO3)6", "space_group": "R-3", "property": "refractive index and optical absorption", "method": {"name": "r²SCAN by independent particles, moved to HSE06's gap, without excitons, local fields, phonons or spin–orbit coupling", "program": "dft", "known_error": "In our tests on 54 crystals with direct gaps over 1.2 eV, it missed the refractive index measured below the gap by 3% on average, while Abbe numbers were about a quarter too high, and absorption near the edge was often only half the measured."}, "notes": ["The onsets share the error of HSE06's gap. In our tests on 19 crystals other than halides to which it gave over 6 eV, HSE06 missed the measured gap, mostly an edge of absorption, by 0.65 eV on average, and was usually too narrow.", "The remaining notes are on the crystal's structure and ground state.", "The gap in r²SCAN is typically 20 to 30% too narrow, by our tests."], "values": {"refractive_index_at_long_wavelengths": 1.5, "electronic_permittivity": 2.24, "refractive_index_at_589_nm": 1.51, "refractive_index_at_589_nm_by_polarisation": {"across c": 1.51, "along c": 1.5}, "birefringence_at_long_wavelengths": 0.012, "birefringence_at_589_nm": 0.012, "abbe_number": 70, "onset_of_direct_absorption_at_1_per_μm_eV": 7.57, "onset_above_band_gap_eV": 0.9, "onset_of_direct_absorption_at_10_per_μm_eV": 8.19, "direct_absorption_at_589_nm_per_μm": 0, "efficiency_of_an_ideal_solar_cell_0.5_μm_thick_by_direct_absorption_percent": 0.0}, "structure": {"cell": {"a": 14.208, "c": 16.963}, "sites": [["K", "18f", 0.0302, 0.4563, 0.1074], ["K", "18f", 0.0468, 0.4483, 0.6286], ["Be", "6c", 0, 0, 0.1561], ["Be", "18f", 0.0316, 0.1209, 0.2859], ["C", "18f", 0.0191, 0.8289, 0.8509], ["C", "18f", 0.0512, 0.2018, 0.6368], ["O", "6c", 0, 0, 0.2547], ["O", "18f", 0.0281, 0.1994, 0.2177], ["O", "18f", 0.0372, 0.7643, 0.8901], ["O", "18f", 0.0395, 0.8477, 0.3241], ["O", "18f", 0.0482, 0.9253, 0.8778], ["O", "18f", 0.0471, 0.8804, 0.6435], ["O", "18f", 0.0509, 0.4579, 0.2609]], "relaxed_in": "r²SCAN", "starting_structure": "a measured one from the Crystallography Open Database"}, "ground_state": {"method": "r²SCAN", "program": "dft", "energy_above_hull_meV_per_atom": 0, "magnetic_order": "none"}, "notes_on_the_results": {"notes": ["Every transition is moved up by 1.15 eV, which makes the least direct gap 6.68 eV, as in HSE06. That is also its band gap, to within 0.02 eV.", "The transition across r²SCAN's least direct gap, at Γ, is forbidden or nearly so: its Kane energy 2|p|²/m is under 0.01 eV. The first transition at that point whose mean Kane energy is 1 eV or more lies 1.21 eV higher.", "Direct absorption that is under 1 per μm, but can still matter in a thick piece, begins at the least direct gap of 6.68 eV.", "Some polarisation reaches 1 per μm at 7.50 eV, and at 7.64 eV all of them do, a spread of 0.15 eV. By axis, it is first reached at 7.50 eV across c and 7.64 eV along c.", "Up to 14 eV, the mean ε₂, smoothed by 0.1 eV, has peaks of 3.8 at 9.0 eV and 1.4 at 12.7 eV."]}, "run_times": {"this_property": ["HSE06 single point (70 atoms, 2×2×2 k-mesh): 21 s on 32 vCPUs (AMD EPYC).", "r²SCAN single point with independent-particle optics (70 atoms, 3×3×3 k-mesh, 424 bands, k·p interpolation between the k-points): 48 s on 16 vCPUs (AMD EPYC).", "r²SCAN single point with independent-particle optics (70 atoms, 3×3×3 k-mesh, 1 k-point for the optics, 143 empty bands): 42 s on 16 vCPUs (AMD EPYC).", "Together these used 35 vCPU-minutes."]}}